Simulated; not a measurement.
{"property": "formation energy and charge levels of a defect in a 2D semiconductor or insulator", "host": "monolayer SnS (puckered)", "formula": "SnS", "defect": "Ga on a site of Sn", "symbol": "Ga_Sn", "series": ["Atoms on a site of Sn, in monolayer SnS, with what is put in changing", "Monolayers with Ga on the site of a cation, with the host changing"], "method": "Plane-wave PAW DFT in our DFT code, on a free-standing monolayer that repeats only in its plane, with no symmetry and no vibrations. r²SCAN+rVV10 made 82 rough relaxations in a cell of 48 sites at one k-point, from different sites, remade bonds, random moves and net spins, and from the lowest neutral shapes among 120 relaxations in the learned potential PET-MAD and in another. r²SCAN+rVV10 relaxed the lowest few at each charge in the main cell of 100 sites at Γ, and HSE06, which has no dispersion here, relaxed the lowest few of those, and each charge's shape at the next. r²SCAN+rVV10 also tried HSE06's lowest. rev-vdW-DF2 relaxed only r²SCAN+rVV10's lowest, or failing that HSE06's. Each of these three functionals has its own lattice, which is held. Forces were brought under 0.025 eV/Å. The charges from −2 to +2 were tried. The screened hybrid is a single point on HSE06's structure. It is r²SCAN with a share of exact exchange that follows the sheet's calculated screening, from 10% at short range to 100% at long range. Spin–orbit coupling is only in the values that name it, which are single points with any moment along the normal. Each listed charge's lowest state in the main cell was tested by our DFT code's search for lower electronic states. A charged cell is corrected to a lone defect by our own form of the dielectric-slab correction (after Komsa and others, Phys. Rev. X 4, 031044), with r²SCAN+rVV10's static polarisabilities and the far atoms' potentials.", "lab_check_and_known_error": "This kind missed its lab check for levels, sites and ionisation energies, and passed it for the type of doping. The levels were measured by tunnelling in Mo and W dichalcogenides on substrates, while these sheets are free, and are themselves uncertain by 0.1 to 0.35 eV. With spin–orbit shifts added, HSE06's one-electron levels missed 21 measured depths by 0.30 eV on average (14% of the gap, against a mark of 10%), mostly by being shallower, and ordered 87% of clearly different pairs rightly. Its charge transition levels missed 12 by 0.29 eV (15%), the screened hybrid's by 0.27 (14%), and both ordered only 55% rightly. HSE06 had the measured type of doping in 24 of 26 cases, and the site, shape or spin in 10 of 14, some of them measured on thicker crystals, and two hosts' ionisation energies missed by 3% on average. Before doubtful measurements were set aside those were 25 of 29, 10 of 15 and, for three hosts, 6%. No formation energy was checked against a measurement. In r²SCAN+rVV10, and mostly in Mo and W dichalcogenides, a cell about twice as large moved formation energies and levels by 0.02 eV on average (under 1% of the mean energy or gap), though a shallow carrier's can move by 0.2. In that functional VASP repeated 49 formation energies to 0.02 eV on average (0.7% of their mean size), and 99 levels to under 0.01 eV (0.3% of the gap). In 59 cases from across this kind, a search with three times the starts found an HSE06 state that was over 0.1 eV lower (4% of a typical gap) at 10 of 195 charges, by up to 0.85 eV, though at none in a Mo or W dichalcogenide.", "definitions": "A defect counts as named while its guests stay near their sites and no other atom leaves its own by most of a bond. Other defects of the same atoms, such as swaps, weren't searched in full. Charge transition levels are thermodynamic, between the lowest shapes and spins found at each charge, and include the weakly screened energy of charging a sheet in vacuum. Of the band gaps, only the screened hybrid's and G₀W₀'s have that energy too, so a level just beyond another method's edge (a negative depth) can be inside a free sheet's gap. The screened hybrid's depths can be a few tenths of an eV too large, as its gap is mostly wider than G₀W₀'s and lacks spin–orbit coupling. A substrate or a dielectric would narrow the gap, and make donors and acceptors shallower. A carrier spreads over the cell if its mean weight on the outer half of the atoms is over 60% of that on all. A charge that is only such a carrier isn't counted, and a method that doesn't hold a charge has no value for its levels. A defect that is positive at mid-gap acts as a donor, and one that is negative as an acceptor, while a neutral one may still be a deep trap. There two charges are given where a level lies within 0.1 eV, and a neutral defect's spread carrier counts as given up. The screening length is 2π times the in-plane polarisability. One-electron levels are Kohn–Sham eigenvalues above that method's valence band, aligned by the far atoms with no charge correction. They're among the ten bands on either side of the last filled one, less those that spread over the cell. Without spin or spin–orbit coupling each holds two electrons. HSE06's solid reservoirs have r²SCAN+rVV10's cells, which are scaled to its own minimum unless they hold layers, chains or molecules. In a limit that is rich in one of the host's elements, the monolayer sets the other's, and no further compound is considered. A method in which the monolayer is unstable against its elements has no such limits. Heights count from the bent sheet, and nearest atoms are in Å from the defect's middle, with z along the normal. Moments are Hirshfeld's. A small v is a vacancy.", "notes": ["At the charge +2, r²SCAN+rVV10 didn't hold a further hole at the defect.", "At the charge -2, r²SCAN+rVV10 didn't hold a further electron at the defect."], "host_values": {"lattice_constants_Å": {"HSE06": [3.965, 4.439], "r²SCAN+rVV10": [3.959, 4.353], "rev-vdW-DF2": [4.053, 4.243]}, "bonds_in_HSE06_Å": {"Sn–S": [2.57, 2.66]}, "band_gap_eV": {"HSE06": 2.23, "screened hybrid": 3.08, "r²SCAN+rVV10": 1.87, "rev-vdW-DF2": 1.51, "r²SCAN+rVV10 with spin–orbit coupling": 1.79, "G₀W₀ from r²SCAN, on HSE06's structure": 3.07}, "valence_band_from_the_vacuum_eV": {"HSE06": -5.21, "screened hybrid": -5.67, "r²SCAN+rVV10": -4.95, "rev-vdW-DF2": -4.79, "r²SCAN+rVV10 with spin–orbit coupling": -4.96}, "static_screening_length_in_r²SCAN+rVV10_Å": 79.6, "carriers_trapped_by_the_perfect_sheet": {"about": "In the same cells and methods, the sheet with no defect was searched for a pair of holes or of electrons that traps itself, from joined atoms and broken bonds, and in HSE06 for a single carrier, from a few distortions. A positive depth means that they are lower trapped than in the band, and a negative one that the state is metastable. No barrier to trapping was calculated, and none of this was checked against a measurement.", "states": [{"carriers": "an electron", "structure_in_HSE06": "Of the host's atoms, these have drawn together: S–Sn from 3.37 to 2.67 Å. Of the host's atoms, these have drawn apart: S–Sn from 2.66 to 3.12 Å, S–Sn from 2.66 to 3.15 Å and S–Sn from 2.66 to 3.26 Å. The sheet bends by 0.3 Å across the cell. The largest moment is 0.31 μB, on Sn.", "transition": "(0/-1)", "below_the_conduction_band_eV": {"HSE06": -0.44, "screened hybrid": -0.01}}, {"carriers": "two electrons", "structure_in_HSE06": "Of the host's atoms, these have drawn together: S–Sn from 3.37 to 2.61 Å, S–Sn from 3.37 to 2.69 Å, S–Sn from 3.37 to 2.75 Å and Sn–Sn from 4.16 to 3.01 Å. Of the host's atoms, these have drawn apart: S–Sn from 2.66 to 3.18 Å, S–Sn from 2.66 to 3.24 Å and S–Sn from 2.66 to 3.52 Å. The sheet bends by 0.4 Å across the cell.", "transition": "(0/-2)", "below_the_conduction_band_eV": {"HSE06": -0.16, "screened hybrid": 0.28, "r²SCAN+rVV10": -0.3}}, {"carriers": "a hole", "structure_in_HSE06": "No bond is made or broken. The sheet bends by 0.2 Å across the cell. The largest moment is 0.32 μB, on Sn.", "transition": "(+1/0)", "above_the_valence_band_eV": {"HSE06": -0.15, "screened hybrid": 0.23}}, {"carriers": "two holes", "structure_in_HSE06": "Of the host's atoms, these have drawn together: S–Sn from 3.37 to 2.60 Å (×2). Of the host's atoms, these have drawn apart: S–Sn from 2.66 to 3.47 Å (×2). The sheet bends by 0.5 Å across the cell.", "transition": "(+2/0)", "above_the_valence_band_eV": {"HSE06": -0.08, "screened hybrid": 0.26, "r²SCAN+rVV10": -0.36}}]}, "formation_energy_eV_per_formula_unit": {"HSE06": -0.82, "r²SCAN+rVV10": -0.77, "rev-vdW-DF2": -0.83}}, "formation_energy_when_neutral_eV": {"from solid Ga (Cmce) and α-Sn": {"HSE06": 0.47, "r²SCAN+rVV10": 0.53, "rev-vdW-DF2": 0.64}, "on the two limits": "They are lower bounds, since a guest's own compounds with the host's elements may form first, which can raise them by several eV.", "Sn-rich, with Ga from solid Ga (Cmce)": {"HSE06": 0.47, "r²SCAN+rVV10": 0.53, "rev-vdW-DF2": 0.64}, "S-rich, with Ga from solid Ga (Cmce)": {"HSE06": -0.35, "r²SCAN+rVV10": -0.24, "rev-vdW-DF2": -0.19}}, "charge_with_the_Fermi_level_at_mid_gap": {"HSE06": "+1", "screened hybrid": "+1 or 0", "r²SCAN+rVV10": "+1 or -1", "rev-vdW-DF2": "+1 or -1"}, "charges_stable_within_the_gap": {"HSE06": [1, -1], "screened hybrid": [1, 0, -1]}, "charge_transition_levels": [{"transition": "(+1/0)", "from_the_vacuum_eV": {"HSE06": -3.87, "screened hybrid": -4.05, "r²SCAN+rVV10": -3.99, "rev-vdW-DF2": -3.93, "r²SCAN+rVV10 with spin–orbit coupling": -4.0}, "above_the_valence_band_eV": {"HSE06": 1.34, "screened hybrid": 1.62, "r²SCAN+rVV10": 0.96, "rev-vdW-DF2": 0.86, "r²SCAN+rVV10 with spin–orbit coupling": 0.96}, "below_the_conduction_band_eV": {"HSE06": 0.89, "screened hybrid": 1.46, "r²SCAN+rVV10": 0.91, "rev-vdW-DF2": 0.65, "r²SCAN+rVV10 with spin–orbit coupling": 0.83}, "notes_on_the_results": {"caution": ["In HSE06 the charge 0 is never the lowest (negative U)."]}}, {"transition": "(0/-1)", "from_the_vacuum_eV": {"HSE06": -3.96, "screened hybrid": -3.96, "r²SCAN+rVV10": -3.94, "rev-vdW-DF2": -4.17, "r²SCAN+rVV10 with spin–orbit coupling": -3.95}, "above_the_valence_band_eV": {"HSE06": 1.25, "screened hybrid": 1.72, "r²SCAN+rVV10": 1.02, "rev-vdW-DF2": 0.62, "r²SCAN+rVV10 with spin–orbit coupling": 1.02}, "below_the_conduction_band_eV": {"HSE06": 0.98, "screened hybrid": 1.37, "r²SCAN+rVV10": 0.85, "rev-vdW-DF2": 0.88, "r²SCAN+rVV10 with spin–orbit coupling": 0.77}, "notes_on_the_results": {"caution": ["In HSE06 the charge 0 is never the lowest (negative U)."]}}, {"transition": "(+1/-1)", "from_the_vacuum_eV": {"HSE06": -3.91, "screened hybrid": -4.0, "r²SCAN+rVV10": -3.96, "rev-vdW-DF2": -4.05, "r²SCAN+rVV10 with spin–orbit coupling": -3.98}, "above_the_valence_band_eV": {"HSE06": 1.3, "screened hybrid": 1.67, "r²SCAN+rVV10": 0.99, "rev-vdW-DF2": 0.74, "r²SCAN+rVV10 with spin–orbit coupling": 0.99}, "below_the_conduction_band_eV": {"HSE06": 0.93, "screened hybrid": 1.41, "r²SCAN+rVV10": 0.88, "rev-vdW-DF2": 0.77, "r²SCAN+rVV10 with spin–orbit coupling": 0.8}}], "agreement_of_the_methods": "HSE06, r²SCAN+rVV10 and rev-vdW-DF2 agree on the sign of the formation energy from the elements, and span 0.17 eV, or 27% of the largest. HSE06, screened hybrid, r²SCAN+rVV10 and rev-vdW-DF2 agree on its charge at mid-gap, though a level lies close to there. From the vacuum, the 4 functionals' (+1/0) levels span 0.18 eV, or 8% of HSE06's gap. From the vacuum, the 4 functionals' (0/-1) levels span 0.23 eV, or 10% of HSE06's gap. From the vacuum, the 4 functionals' (+1/-1) levels span 0.14 eV, or 6% of HSE06's gap.", "states": [{"charge": 1, "method": "HSE06", "net_spin_μB": 0, "structure": "One S lies 0.12 Å outwards and 1.03 Å sideways from a site of S, with 1 Ga at 2.33 Å and 2 Sn at 2.65 and 2.69 Å. From it, that site's other neighbours are 1 Sn at 4.10 Å. One Ga lies 0.88 Å inwards and 0.22 Å sideways from a site of Sn, with 4 S at 2.29, 2.31 (×2) and 2.33 Å. Those two sites are 3.38 Å apart. Of the host's atoms, these have drawn together: S–Sn from 3.37 to 2.76 Å. The sheet bends by 0.3 Å across the cell.", "Bader_charges_e": ["S -1.01", "Ga +1.35"], "one_electron_levels_in_the_gap_eV": {"HSE06": [], "r²SCAN+rVV10 with spin–orbit coupling": []}, "charge_correction_eV": 0.49, "nearest_atoms": ["S 0.55 0.97 0.98", "Ga -0.55 -0.97 0.32", "S -2.41 -2.21 0.89", "S -0.82 -0.46 -1.89", "S 1.14 -2.51 0.72", "Sn -0.87 3.23 1.33", "Sn 1.18 1.30 -1.58", "Sn 3.46 3.83 1.38", "Sn 3.17 -0.85 1.26", "S -2.89 1.74 0.76", "Sn -2.72 -3.11 -1.58", "Sn 1.29 -3.29 -1.75", "S 3.14 3.97 -1.13", "S -0.76 3.93 -1.14", "S 3.24 -0.35 -1.25", "Sn -4.65 -0.72 1.27", "Sn -2.88 1.35 -1.81"], "next_states_found": [{"higher_by_eV": {"HSE06": 0.22}, "net_spin_μB": 0, "structure": "One Ga lies 0.95 Å inwards and 0.52 Å sideways from a site of Sn, with 3 S at 2.19 and 2.22 (×2) Å. The sheet bends by 0.2 Å across the cell."}]}, {"charge": 0, "method": "HSE06", "net_spin_μB": 1, "structure": "One Ga lies 0.44 Å inwards and 0.20 Å sideways from a site of Sn, with 3 S at 2.34 and 2.40 (×2) Å.", "largest_moments_μB": ["Ga 0.52", "S 0.11", "S 0.10", "S 0.10"], "Bader_charges_e": ["Ga +0.93"], "one_electron_levels_in_the_gap_eV": {"HSE06": ["0.49: up, filled, 48% on S, 41% on Ga, 11% on Sn", "2.02: down, empty, 42% on S, 41% on Ga, 17% on Sn"], "r²SCAN+rVV10 with spin–orbit coupling": ["0.41: filled", "1.55: empty"]}, "nearest_atoms": ["Ga 0.00 0.00 0.92", "S 0.00 0.71 -1.31", "S 1.90 -1.46 0.98", "S -1.90 -1.46 0.98", "S -1.97 2.86 0.99", "S 1.97 2.86 0.99", "Sn 1.99 -2.04 -1.54", "Sn -1.99 -2.04 -1.54", "Sn -3.90 0.26 1.38", "Sn 3.91 0.26 1.38"], "next_states_found": [{"higher_by_eV": {"HSE06": 0.1}, "net_spin_μB": 1, "structure": "One S lies 0.46 Å outwards and 1.33 Å sideways from a site of S, with 1 Ga at 2.29 Å and 2 Sn at 2.65 and 2.72 Å. From it, that site's other neighbours are 1 Sn at 3.72 Å. One Ga lies 0.80 Å inwards and 0.22 Å sideways from a site of Sn, with 4 S at 2.29 (×2), 2.30 and 2.34 Å. Around a taken site of S, Sn–Sn has closed from 4.16 to 3.31 Å. Those two sites are 3.38 Å apart. The sheet bends by 0.1 Å across the cell."}]}, {"charge": -1, "method": "HSE06", "net_spin_μB": 0, "structure": "One Ga lies 0.14 Å outwards and 0.08 Å sideways from a site of Sn, with 3 S at 2.63 and 2.80 (×2) Å.", "Bader_charges_e": ["Ga +0.59"], "one_electron_levels_in_the_gap_eV": {"HSE06": ["0.13: filled, 56% on S, 25% on Ga, 19% on Sn"], "r²SCAN+rVV10 with spin–orbit coupling": ["0.17 (×2): filled"]}, "charge_correction_eV": 0.53, "nearest_atoms": ["Ga 0.00 0.00 1.63", "S 0.00 0.47 -0.95", "S 2.05 -1.82 1.11", "S -2.06 -1.82 1.11", "S -1.99 2.76 1.12", "S 1.99 2.76 1.12", "Sn 3.92 -0.05 1.50", "Sn -3.92 -0.05 1.50"]}], "lowest_neutral_shapes_of_the_search": [{"method": "r²SCAN+rVV10, roughly, in the small cell", "above_the_lowest_eV": 0.0, "net_spin_μB": 1, "structure": "One Ga lies 0.45 Å inwards and 0.21 Å sideways from a site of Sn, with 3 S at 2.34 and 2.40 (×2) Å."}, {"method": "r²SCAN+rVV10, roughly, in the small cell", "above_the_lowest_eV": 0.22, "net_spin_μB": 1, "structure": "One S lies 0.51 Å outwards and 1.31 Å sideways from a site of S, with 1 Ga at 2.28 Å and 2 Sn at 2.66 and 2.71 Å. From it, that site's other neighbours are 1 Sn at 3.70 Å. One Ga lies 0.81 Å inwards and 0.26 Å sideways from a site of Sn, with 4 S at 2.28 (×2), 2.30 and 2.35 Å. Around a taken site of S, Sn–Sn has closed from 4.17 to 3.26 Å. Those two sites are 3.30 Å apart."}, {"method": "r²SCAN+rVV10, roughly, in the small cell", "above_the_lowest_eV": 0.27, "net_spin_μB": 1, "structure": "One S lies 0.22 Å outwards and 1.15 Å sideways from a site of S, with 1 Ga at 2.31 Å and 2 Sn at 2.64 and 2.67 Å. From it, that site's other neighbours are 1 Sn at 3.66 Å. One Ga lies 0.88 Å inwards and 0.27 Å sideways from a site of Sn, with 4 S at 2.29 (×2), 2.31 and 2.34 Å. Those two sites are 3.31 Å apart. The sheet bends by 0.2 Å across the cell."}, {"method": "r²SCAN+rVV10, roughly, in the small cell", "above_the_lowest_eV": 0.58, "net_spin_μB": 1, "structure": "One S lies 0.16 Å outwards and 1.19 Å sideways from a site of S, with 1 Ga at 2.28 Å and 2 Sn at 2.64 and 2.67 Å. From it, that site's other neighbours are 1 Sn at 3.78 Å. One Ga lies 0.93 Å inwards and 0.83 Å sideways from a site of Sn, with 4 S at 2.28 (×3) and 2.38 Å. From it, that site's other neighbours are 1 S at 3.79 Å. Around a taken site of S, Sn–Sn has closed from 3.96 to 3.37 Å. Those two sites are 3.30 Å apart. The sheet bends by 0.2 Å across the cell."}], "run_times": ["r²SCAN+rVV10 single point in our DFT code (48 atoms): 20 s on 4 vCPUs (AMD EPYC).", "r²SCAN+rVV10 rough relaxations of the search, up to eight in turn, in our DFT code, 17 runs (48 atoms): 101 to 7,766 s each on 4 vCPUs (AMD EPYC, Intel Xeon).", "relaxations with a learned potential, and not DFT (48 atoms): 14 s on one shared H100.", "relaxations with the learned potential PET-MAD, and not DFT (48 atoms): 72 s on 16 vCPUs (Intel Xeon).", "r²SCAN+rVV10 single point in our DFT code, 5 runs (100 atoms): 27 to 132 s each on 16 vCPUs (AMD EPYC, Intel Xeon).", "r²SCAN+rVV10 relaxation in our DFT code, 10 runs (100 atoms): 63 to 296 s each on 16 vCPUs (AMD EPYC, AMD EPYC 9755, AMD EPYC 9R45, Intel Xeon, Intel Xeon 6975P-C).", "HSE06 single point in our DFT code (100 atoms): 14 s on one H100.", "HSE06 relaxation in our DFT code, 4 runs (100 atoms): 113 to 418 s each on 16 vCPUs (AMD EPYC, Intel Xeon).", "HSE06 relaxation in our DFT code, 5 runs (100 atoms): 13 to 24 s each on one H100.", "HSE06 search for a lower electronic state in our DFT code, 3 runs (100 atoms): 27 to 34 s each on one H100.", "r²SCAN+rVV10 search for a lower electronic state in our DFT code, 3 runs (100 atoms): 141 to 225 s each on 16 vCPUs (AMD EPYC, Intel Xeon).", "screened hybrid single point in our DFT code (100 atoms): 29 s on one H100.", "screened hybrid single point with a search for a lower electronic state in our DFT code, 3 runs (100 atoms): 37 to 77 s each on one H100.", "rev-vdW-DF2 single point in our DFT code (100 atoms): 29 s on 16 vCPUs (AMD EPYC).", "rev-vdW-DF2 relaxation with a search for a lower electronic state in our DFT code, 3 runs (100 atoms): 56 to 191 s each on 16 vCPUs (AMD EPYC, Intel Xeon).", "r²SCAN+rVV10 spin–orbit single point in our DFT code (100 atoms): 15 s on one H200.", "r²SCAN+rVV10 spin–orbit single point with a search for a lower electronic state in our DFT code, 3 runs (100 atoms): 11 to 29 s each on one H100."]}